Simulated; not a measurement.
{"formula": "Sb10Se3", "space_group": "R-3m", "property": "phonon spectrum", "method": {"name": "harmonic phonons by finite displacements in r²SCAN+rVV10", "program": "The DFT code for the forces and phonopy 4.13 for the interpolation, with our own scripts for the force constants and sums", "known_error": "In our tests on crystals that r²SCAN makes metals without moments, the entropy at 298 K was typically 2% from the measured one and at worst 13% too low (13 crystals), the highest optical frequency at Γ, without any longitudinal shift, typically 4% and at worst 14% (14), and the zone's boundary wasn't tested."}, "notes": ["The force constants are from frozen waves at 4 distinct wavevectors, on a superlattice that is at least 8 Å across. One 10.5 Å across wasn't run, since it might have passed our limits on one calculation's memory, time or number of runs. The softest waves were calculated again with more k-points.", "The electrons are smeared by 0.15 eV, which weakens any anomaly that comes from the Fermi surface.", "The sums over the modes are given whether or not the crystal survives to each temperature, and leave out anharmonicity, thermal expansion and the electrons' part.", "The k-points can move a metal's low modes far: in our tests a denser mesh raised one by half in one metal, and made a large imaginary one real in another.", "An instability that the Fermi surface causes between the calculated wavevectors could be missed, as could a weak one to a uniform strain.", "The Debye temperature is that of a Debye spectrum with the same mean frequency, and can lie far from the usual one, which rests on the sound waves.", "The dispersion's lines are in the reciprocal axes of the conventional cell, and run from Γ up to the wave that doubles the primitive cell. A point with * is interpolated, which is least sure for the lowest branches, and can make a real mode imaginary. On a superlattice under 10 Å across, a low mode with * can be off by half or more, as one was in our test of HfVGe.", "Wavevectors q are in the reciprocal axes of the conventional cell.", "The values leave out spin–orbit coupling."], "caution": "Some of these results are doubtful; see the notes after them.", "structure": {"cell": {"a": 4.228, "c": 74.199}, "sites": [["Sb", "6c", 0, 0, 0.0761], ["Sb", "6c", 0, 0, 0.1505], ["Sb", "6c", 0, 0, 0.2363], ["Sb", "6c", 0, 0, 0.3097], ["Sb", "6c", 0, 0, 0.4629], ["Se", "3a", 0, 0, 0], ["Se", "6c", 0, 0, 0.3766]], "relaxed_in": "r²SCAN+rVV10", "starting_structure": "a calculated one, made by putting other elements into a structure from the Materials Project or the Crystallography Open Database and relaxing it with the learned potential PET-OMat"}, "values": {"has_imaginary_modes": false, "highest_frequency_cm-1": 183, "optical_frequencies_at_gamma_cm-1": [18, 18, 27, 28, 28, 30, 39, 39, 48, 48, 49, 50, 50, 58, 76, 76, 79, 113, 113, 131, 131, 138, 138, 148, 149, 149, 156, 156, 158, 158, 158, 172, 179, 181, 183, 183], "frequencies_at_zone_boundary_cm-1": {"q = (0, 0, 3/2)": [12, 12, 14, 14, 15, 15, 28, 28, 37, 39, 39, 46, 48, 48, 49, 49, 59, 77, 77, 79, 111, 111, 130, 130, 138, 138, 149, 150, 150, 156, 156, 158, 158, 160, 174, 178, 181, 183, 183], "q = (0, 1/2, 1)": [20, 43, 50, 52, 54, 55, 61, 61, 63, 65, 67, 68, 71, 73, 74, 74, 79, 86, 92, 95, 100, 111, 116, 123, 130, 137, 142, 143, 143, 148, 148, 150, 150, 152, 159, 159, 166, 168, 169], "q = (1/2, 0, 1/2)": [21, 43, 50, 52, 54, 57, 58, 59, 65, 65, 67, 68, 71, 72, 74, 74, 79, 86, 92, 95, 100, 111, 116, 123, 130, 137, 142, 143, 144, 147, 148, 150, 150, 152, 156, 162, 164, 168, 168]}, "dispersion_cm-1": {"(ζ, 0, 0)": {"ζ = 0": [0, 0, 0, 18, 18, 27, 28, 28, 30, 39, 39, 47, 47, 49, 50, 50, 58, 76, 76, 79, 113, 113, 131, 131, 137, 137, 149, 149, 149, 156, 156, 158, 158, 158, 172, 179, 181, 183, 183], "ζ = 3/4*": [29, 35, 38, 44, 45, 46, 46, 48, 50, 51, 52, 61, 65, 66, 69, 72, 76, 91, 93, 104, 105, 111, 113, 118, 133, 143, 147, 148, 151, 151, 151, 153, 156, 157, 158, 165, 167, 170, 170], "ζ = 3/2": [20, 43, 50, 52, 54, 55, 61, 61, 63, 65, 67, 68, 71, 73, 74, 74, 79, 86, 92, 95, 100, 111, 116, 123, 130, 137, 142, 143, 143, 148, 148, 150, 150, 152, 159, 159, 166, 168, 169]}, "(ζ, ζ, 0)": {"ζ = 0": [0, 0, 0, 18, 18, 27, 28, 28, 30, 39, 39, 47, 47, 49, 50, 50, 58, 76, 76, 79, 113, 113, 131, 131, 137, 137, 149, 149, 149, 156, 156, 158, 158, 158, 172, 179, 181, 183, 183], "ζ = 1/3*": [57, 57, 59, 59, 62, 62, 64, 64, 65, 65, 73, 73, 85, 87, 87, 87, 87, 98, 98, 98, 101, 110, 110, 116, 116, 131, 131, 149, 149, 149, 150, 150, 150, 151, 152, 152, 152, 153, 153], "ζ = 1/2": [20, 43, 50, 52, 54, 55, 61, 61, 63, 65, 67, 68, 71, 73, 74, 74, 79, 86, 92, 95, 100, 111, 116, 123, 130, 137, 142, 143, 143, 148, 148, 150, 150, 152, 159, 159, 166, 168, 169]}, "(0, 0, ζ)": {"ζ = 0": [0, 0, 0, 18, 18, 27, 28, 28, 30, 39, 39, 47, 47, 49, 50, 50, 58, 76, 76, 79, 113, 113, 131, 131, 137, 137, 149, 149, 149, 156, 156, 158, 158, 158, 172, 179, 181, 183, 183], "ζ = 3/4*": [7, 7, 8, 17, 17, 22, 28, 28, 34, 39, 39, 48, 48, 48, 50, 50, 59, 77, 77, 79, 112, 112, 131, 131, 138, 138, 149, 149, 149, 156, 156, 158, 158, 159, 173, 179, 181, 183, 183], "ζ = 3/2": [12, 12, 14, 14, 15, 15, 28, 28, 37, 39, 39, 46, 48, 48, 49, 49, 59, 77, 77, 79, 111, 111, 130, 130, 138, 138, 149, 150, 150, 156, 156, 158, 158, 160, 174, 178, 181, 183, 183]}}, "density_of_states": {"bin_width_cm-1": 10, "percent_of_modes": [0, 0, 1, 3, 8, 10, 10, 8, 4, 5, 5, 5, 3, 2, 13, 14, 6, 2, 0]}, "mean_frequency_cm-1": 102, "mean_frequency_by_element_cm-1": {"Sb": 102, "Se": 105}, "debye_temperature_of_the_mean_frequency_K": 196, "widest_gap_cm-1": 0, "zero_point_energy_meV_per_atom": 19.0, "vibrational_free_energy_meV_per_atom": {"50 K": 17, "100 K": 10, "200 K": -20, "298 K": -62, "600 K": -235, "1000 K": -524}, "vibrational_entropy_J_per_K_mol_atoms": {"50 K": 8.6, "100 K": 20.5, "200 K": 36.0, "298 K": 45.6, "600 K": 62.8, "1000 K": 75.5}, "isochoric_heat_capacity_J_per_K_mol_atoms": {"50 K": 13.2, "100 K": 20.5, "200 K": 23.7, "298 K": 24.4, "600 K": 24.8, "1000 K": 24.9}, "isochoric_specific_heat_at_298_K_J_per_g_K": 0.218, "mean_on_site_force_constant_N_per_m": {"Sb": 91, "Se": 55}, "rms_displacement_along_one_axis_at_298_K_Å": {"Sb": 0.119, "Se": 0.117}, "rms_displacement_along_one_axis_at_0_K_Å": {"Sb": 0.043, "Se": 0.048}, "rms_displacement_by_axis_at_298_K_Å": {"Sb": {"c": 0.14, "perpendicular to c": 0.107}, "Se": {"c": 0.123, "perpendicular to c": 0.113}}}, "ground_state": {"method": "r²SCAN+rVV10", "program": "dft", "energy_above_hull_meV_per_atom": 18, "magnetic_order": "none"}, "notes_on_the_results": {"notes": ["The zone's boundary is listed only where a wave doubles the cell. The softest mode there has 71% of its kinetic energy on Sb and 29% on Se, and moves the atoms mostly perpendicular to c. Sb moves furthest.", "The spectrum has no gap wider than 6 cm⁻¹.", "The displacements are rough, since they rest on long waves that slide layers, chains or molecules past one another.", "It's calculated as a metal, without LO–TO splitting, so if the real crystal has a gap, the top of each band of modes may be too low.", "The remaining notes are on the crystal's structure and ground state.", "The ground state's bands, in r²SCAN+rVV10, touch or overlap only slightly, and that functional can close a real gap."]}, "run_times": {"this_property": ["r²SCAN+rVV10 single point, 58 runs: from 22 s (13 atoms, 392 k-points) to 9.3 min (26 atoms, 676 k-points) on 16 vCPUs, summing to 3.2 h.", "phonopy, phonon spectrum and thermal properties from given force constants (13 atoms): 3 s on 4 vCPUs (Intel Xeon).", "phonopy, phonon density of states from given force constants (13 atoms): 3 s on 4 vCPUs (Intel Xeon).", "phonopy, phonon dispersion from given force constants (13 atoms): 2 s on 4 vCPUs (Intel Xeon).", "Together these used 52 vCPU-hours."]}}